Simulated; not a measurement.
{"formula": "Pd5In", "space_group": "Cmmm", "property": "plasma frequency and Fermi velocity", "method": {"name": "r²SCAN", "program": "The DFT code and BoltzTraP2 26.3.1", "known_error": "In our tests on 28 metals, its plasma frequencies missed the measured ones by 13% in the median and were mostly too high, most of all in the magnets Fe and FeSn, at 1.7 and 2.6 times the measured."}, "notes": ["BoltzTraP2 interpolated the bands from 2412 irreducible k-points. The sums over the Fermi surface are at 300 K, without spin–orbit coupling. The plasma frequency is Drude's, unscreened. All electrons are taken to have one mean free path λ, which isn't calculated. Correlations that make electrons heavier are left out."], "structure": {"cell": {"a": 3.951, "b": 11.768, "c": 4.022}, "sites": [["Pd", "2a", 0, 0, 0], ["Pd", "4i", 0, 0.332, 0], ["Pd", "4j", 0, 0.1676, 0.5], ["In", "2c", 0.5, 0, 0.5]], "relaxed_in": "r²SCAN", "starting_structure": "a calculated one from the Alexandria database"}, "values": {"plasma_frequency_eV": 5.14, "rms_fermi_velocity_1e5_m_per_s": 4.62, "resistivity_times_mean_free_path_1e-16_ohm_m2": 10.1, "lowest_plasma_frequency_eV": 4.58, "highest_plasma_frequency_eV": 5.88, "resistivity_times_mean_free_path_along_best_axis_1e-16_ohm_m2": 7.52, "resistivity_times_mean_free_path_along_worst_axis_1e-16_ohm_m2": 12.7}, "ground_state": {"method": "r²SCAN", "program": "dft", "energy_above_hull_meV_per_atom": 3, "magnetic_order": "none"}, "notes_on_the_results": {"notes": ["The plasma frequency is 5.88 eV along a, 4.86 along b and 4.58 along c, with a root mean square of 5.14. On their own k-mesh, these sums have 0.74 states per eV and atom at the Fermi level.", "The resistivity times λ is 7.52 × 10⁻¹⁶ Ω m² along a, 11.6 along b and 12.7 along c, with a harmonic mean of 10.1."]}, "run_times": {"this_property": ["r²SCAN single point with band energies, 4 runs (6 atoms, 480 k-points): from 16 s (bands at 136 k-points) to 25 s (bands at 320 k-points) on 4 vCPUs (AMD EPYC), summing to 84 s.", "r²SCAN single point with band energies, 4 runs (6 atoms, 480 k-points): from 8 s (bands at 342 k-points) to 11 s (bands at 1,206 k-points) on 16 vCPUs (AMD EPYC), summing to 38 s.", "BoltzTraP2, band interpolation and Boltzmann transport, 4 runs (6 atoms, 7 bands): from 8 s (136 irreducible k-points) to 51 s (2,412 irreducible k-points) on 4 vCPUs (AMD EPYC), summing to 83 s.", "Together these used 21 vCPU-minutes."]}}